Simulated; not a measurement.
{"formula": "CsAgTcCl6", "space_group": "P-31c", "property": "orbital make-up of the electronic states", "method": {"name": "r²SCAN+rVV10, with Löwdin's projections of the states", "program": "our DFT code", "known_error": "In our tests on 61 crystals, our DFT code and VASP agreed within 0.05 eV on a centre and 1 point on a share nine times in ten, but another choice of orbitals often changes a share by 10 to 60% of itself, and typically moves a centre by 0.1 eV, or by 0.3 for an early metal's d and 0.7 for a metal's p."}, "notes": ["Our DFT code projects the states on free atoms' orbitals, made orthogonal by Löwdin's method, and our own script averages over energy, so counts and shares are approximate.", "A shell's centre is the mean energy of the middle 80% of its filled states, over all its element's atoms, and its marks are the means around their 10% and 90% points. Its count includes its share of the bonds, so a formally empty shell has one too.", "Energies are from the valence-band top, and states are counted down to −12 eV, or −17 for Cs 5p and Cl 3p. A shell may have gaps between its marks, so its centre is a mean and needn't be a level. Weight in a distant band can pull a mark far out, and the centre too.", "The shares of the highest filled and the lowest empty state are means over any states that are degenerate with them. Those within 0.3 eV can differ, since a flatter band nearby can outweigh that state.", "The rest of the states lies in shells that aren't named, such as most elements' outer s, or in no orbital, as between the atoms. Most metals' empty p shells aren't projected on, so their neighbours' counts and shares take in part of that weight.", "The empty d shell of Cs isn't projected on, so the other atoms' shares take in part of that weight.", "These states are calculated without spin–orbit coupling, which would split Cs 5p.", "The remaining notes are on the crystal's structure and ground state.", "Without a U, the gap in r²SCAN+rVV10 of a compound with moments on an open d shell can be several times too narrow.", "r²SCAN+rVV10 can choose the wrong magnetic order, or give one to a crystal that really has none."], "structure": {"cell": {"a": 6.713, "c": 14.93}, "sites": [["Cs", "2b", 0, 0, 0], ["Ag", "2c", "1/3", "2/3", 0.25], ["Tc", "2d", "2/3", "1/3", 0.25], ["Cl", "12i", 0.0408, 0.3863, 0.658]], "relaxed_in": "r²SCAN+rVV10", "starting_structure": "a calculated one from the Alexandria database"}, "values": {"filled_shells": {"Cs 5p": {"electrons_per_atom": 6.0, "centre_eV": -7.17, "lower_mark_eV": -7.2, "upper_mark_eV": -6.8}, "Ag 4d": {"electrons_per_atom": 9.9, "centre_eV": -1.45, "lower_mark_eV": -3.2, "upper_mark_eV": -0.1}, "Tc 4d": {"electrons_per_atom": 5.1, "centre_eV": -3.31, "lower_mark_eV": -4.7, "upper_mark_eV": -0.7}, "Cl 3p": {"electrons_per_atom": 5.5, "centre_eV": -2.69, "lower_mark_eV": -4.5, "upper_mark_eV": -0.9}}, "shares_within_0.3_eV_of_the_valence_band_top_percent": {"Ag 4d": 49, "Cl 3p": 45, "Tc 4d": 4, "the rest": 2}, "shares_within_0.3_eV_of_the_conduction_band_bottom_percent": {"Tc 4d": 77, "Cl 3p": 19, "Ag 4d": 1, "the rest": 4}, "shares_of_the_highest_filled_state_percent": {"Ag 4d": 48, "Cl 3p": 47, "Tc 4d": 3, "the rest": 1}, "shares_of_the_lowest_empty_state_percent": {"Tc 4d": 78, "Cl 3p": 16, "Ag 4d": 1, "the rest": 5}}, "ground_state": {"method": "r²SCAN+rVV10", "program": "our DFT code", "energy_above_hull_meV_per_atom": 78, "magnetic_order": "antiferromagnetic"}, "notes_on_the_results": {"notes": ["The highest energy at which Cs 5p holds most of the states is −7.12 eV, and the next band begins 2.30 eV above that."]}, "run_times": {"this_property": ["Our DFT code, r²SCAN+rVV10 single point with density of states (36 atoms, 36 k-points, 180-point k-mesh for the density of states, spin-polarised): 3.8 min on 16 vCPUs (Intel Xeon)."]}}